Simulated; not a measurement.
{"formula": "BaGaO(BO3)", "space_group": "Pccn", "property": "electric field gradients and quadrupole couplings", "method": {"name": "r²SCAN", "program": "dft", "known_error": "In our tests on 74 crystals, 83 quadrupole couplings of various elements lay typically 10% from the measured ones, and within 25% four times in five, though small ones can be far off."}, "notes": ["The gradients are for atoms at rest. Vzz is the tensor's principal value of largest size. A coupling is the size of eQVzz/h, for the isotope's tabulated quadrupole moment Q (Stone, IAEA, INDC(NDS)-0833, 2021). A site's number counts its element's sites in the structure's order.", "The remaining notes are on the crystal's structure and ground state.", "The gap in r²SCAN is typically 20 to 30% too narrow, by our tests."], "caution": "Some of these results are doubtful; see the notes after them.", "structure": {"cell": {"a": 9.36, "b": 15.805, "c": 5.94}, "sites": [["Ba", "8e", 0.1146, 0.1458, 0.1218], ["Ga", "8e", 0.2439, 0.5559, 0.1266], ["B", "8e", 0.0266, 0.6435, 0.8698], ["O", "8e", 0.0848, 0.6211, 0.0764], ["O", "8e", 0.0968, 0.6237, 0.6712], ["O", "8e", 0.1014, 0.1847, 0.6359], ["O", "8e", 0.2238, 0.0105, 0.8779]], "relaxed_in": "r²SCAN", "starting_structure": "a guess, made by putting other elements into another crystal's structure, and relaxing or resizing it with learned potentials"}, "values": {"sites": {"Ba": {"Vzz_1e21_V_per_m2": -5.98, "asymmetry": 0.85, "isotope": "137Ba", "quadrupole_coupling_size_MHz": 34.2, "highest_NQR_line_MHz": 19.0}, "Ga": {"Vzz_1e21_V_per_m2": -2.89, "asymmetry": 0.56, "Vzz_axis": "at 38° to its shortest bond (to O)", "isotope": "69Ga", "quadrupole_coupling_size_MHz": 11.9, "highest_NQR_line_MHz": 6.27}, "B": {"Vzz_1e21_V_per_m2": 2.53, "asymmetry": 0.3, "isotope": "11B", "quadrupole_coupling_size_MHz": 2.48, "highest_NQR_line_MHz": 1.26}, "O1": {"Vzz_1e21_V_per_m2": 7.77, "asymmetry": 0.11, "isotope": "17O", "quadrupole_coupling_size_MHz": 4.81, "highest_NQR_line_MHz": 1.44}, "O2": {"Vzz_1e21_V_per_m2": 7.82, "asymmetry": 0.15, "isotope": "17O", "quadrupole_coupling_size_MHz": 4.84, "highest_NQR_line_MHz": 1.45}, "O3": {"Vzz_1e21_V_per_m2": 4.9, "asymmetry": 0.92, "isotope": "17O", "quadrupole_coupling_size_MHz": 3.03, "highest_NQR_line_MHz": 0.813}, "O4": {"Vzz_1e21_V_per_m2": -6.86, "asymmetry": 0.72, "isotope": "17O", "quadrupole_coupling_size_MHz": 4.24, "highest_NQR_line_MHz": 1.18}}}, "ground_state": {"method": "r²SCAN", "program": "dft", "energy_above_hull_meV_per_atom": 2, "magnetic_order": "none"}, "notes_on_the_results": {"notes": ["By Löwdin's projections, Ga's p orbital along the axis of Vzz holds 0.41 electrons, and the two across it 0.42 each on average. These counts move charge from anions to cations, so they compare only between sites with like neighbours, and to about 0.03 electron. In our tests an imbalance of under 0.2 electron followed the gradient poorly.", "Where the asymmetry is near 1, Vzz's sign and axis say little."]}, "run_times": {"this_property": ["r²SCAN single point with electric field gradients (56 atoms, 48 k-points): 29 s on 16 vCPUs (AMD EPYC).", "r²SCAN single point (56 atoms, 48 k-points): 36 s on 16 vCPUs (AMD EPYC).", "Together these used 17 vCPU-minutes."]}}